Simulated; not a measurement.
{"formula": "LuSc3(BO3)4", "space_group": "P-1", "property": "band gap", "method": {"name": "HSE06, without phonons or spin–orbit coupling, but for the values that name the coupling", "program": "dft"}, "notes": ["Whether the gap is direct is left open, since the calculated cell is nearly 2 copies of a smaller one, whose bands it folds together."], "caution": "The crystal's structure or ground state is in some doubt; see the notes after the results.", "values": {"band_gap_eV": 6.3, "gap_type": null, "least_direct_gap_eV": null, "band_gap_with_spin_orbit_eV": 6.25}, "structure": {"cell": {"a": 4.799, "b": 5.865, "c": 7.589, "alpha": 104.85, "beta": 90.05, "gamma": 90.03}, "sites": [["Lu", "1a", 0, 0, 0], ["Sc", "1b", 0, 0, 0.5], ["Sc", "1e", 0.5, 0.5, 0], ["Sc", "1h", 0.5, 0.5, 0.5], ["B", "2i", 0.0018, 0.4951, 0.7473], ["B", "2i", 0.4982, 0.9977, 0.2562], ["O", "2i", 0.1439, 0.3538, 0.6021], ["O", "2i", 0.1491, 0.6323, 0.8919], ["O", "2i", 0.2121, 0.9985, 0.2595], ["O", "2i", 0.286, 0.4974, 0.2506], ["O", "2i", 0.3525, 0.8541, 0.6058], ["O", "2i", 0.3669, 0.1487, 0.8896]], "relaxed_in": "r²SCAN", "starting_structure": "a guess, made by putting other elements into another crystal's structure, and relaxing or resizing it with learned potentials"}, "ground_state": {"method": "r²SCAN", "program": "dft", "energy_above_hull_meV_per_atom": 6, "band_gap_eV": 4.74, "magnetic_order": "none"}, "notes_on_the_results": {"notes": ["The gap with spin–orbit coupling is HSE06's, less the 0.05 eV that the coupling takes from the gap in r²SCAN on this structure.", "The remaining notes are on the crystal's structure and ground state.", "Learned potentials relaxed some other structures of this formula and put them higher, and DFT didn't calculate them, so one may still be lower."], "on_the_method": {"known_error": "In our tests on 19 crystals other than halides to which it gave over 6 eV, HSE06 missed the measured gap, mostly an edge of absorption, by 0.65 eV on average, and was usually too narrow."}}, "run_times": {"this_property": ["HSE06 single point with band energies (20 atoms, 36 k-points, bands at 7 k-points): 22 s on 16 vCPUs (AMD EPYC).", "r²SCAN+SOC single point with band energies (20 atoms, 48 k-points, with a search for the band edges over many further k-points): 19 s on 16 vCPUs (AMD EPYC).", "Together these used 11 vCPU-minutes.", "Of these, the runs added for a study of the band edges with spin–orbit coupling (methods run: r²SCAN+SOC) used 5.1 vCPU-minutes.", "A calculation may also rest on runs that weren't added for it."]}}